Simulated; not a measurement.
{"formula": "PrRu2Ge2", "space_group": "I4/mmm", "property": "Bader charges", "method": {"name": "r²SCAN, with Bader's analysis of the density", "program": "our DFT code", "known_error": "In our tests on ten compounds of lanthanides with 4f in the core, our DFT code's charge on the lanthanide was 0.03 to 0.08 e higher than VASP's, and no other element's differed by more."}, "notes": ["A Bader charge is not an oxidation state: in a salt it's usually smaller, and in an alloy it also counts how the atoms share the space.", "Our own script averages the atoms' charges, and gives any maximum of the density on a bond between two like atoms of a non-metal or metalloid to those atoms.", "Electrons between the atoms, as in an electride, count as an atom's unless the density has a maximum there.", "The remaining notes are on the crystal's structure and ground state.", "Pr is calculated as trivalent, with its 4f electrons held in the core, so their moment and levels are left out. Its PAW file is pslibrary's, regenerated with an added f projector that was set by agreement with VASP."], "values": {"mean_charges_e": {"Pr": 1.64, "Ru": -0.61, "Ge": -0.21}, "mean_basin_volumes_Å3": {"Pr": 20.0, "Ru": 19.0, "Ge": 17.2}}, "structure": {"cell": {"a": 4.285, "c": 10.066}, "sites": [["Pr", "2a", 0, 0, 0], ["Ru", "4d", 0, 0.5, 0.25], ["Ge", "4e", 0, 0, 0.3648]], "relaxed_in": "r²SCAN", "starting_structure": "a calculated one from the Materials Project"}, "ground_state": {"method": "r²SCAN", "program": "our DFT code", "energy_above_hull_meV_per_atom": 0, "magnetic_order_without_4f_moments": "none"}, "run_times": {"this_property": ["Our DFT code, r²SCAN single point with Bader charges (5 atoms, 972 k-points): 23 s on 4 vCPUs (AMD EPYC)."]}}